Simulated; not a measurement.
{"formula": "MnO2", "space_group": "Pbcn", "property": "Bader charges", "method": {"name": "r²SCAN+U (U = 1.7 eV on Mn), with Bader's analysis of the density", "program": "our DFT code", "known_error": "In our tests on over 100 crystals, our DFT code's and VASP's mean charges of an element differed by 0.01 e in the median, and by about 0.3 e at most, in perchlorates, where our DFT code's match a calculation with all the electrons."}, "notes": ["A Bader charge is not an oxidation state: in a salt it's usually smaller, and in an alloy it also counts how the atoms share the space.", "Our own script averages the atoms' charges, and gives any maximum of the density on a bond between two like atoms of a non-metal or metalloid to those atoms.", "The remaining notes are on the crystal's structure and ground state.", "In our tests on oxides, the gap in r²SCAN with a U missed measured ones by 0.5 eV on average, and was about as often too wide as too narrow.", "r²SCAN+U can choose the wrong magnetic order, or give one to a crystal that really has none."], "caution": "The crystal's structure or ground state is in some doubt; see the notes after the results.", "values": {"mean_charges_e": {"Mn": 2.05, "O": -1.03}, "mean_basin_volumes_Å3": {"Mn": 6.6, "O": 10.4}}, "structure": {"cell": {"a": 4.285, "b": 5.309, "c": 4.81}, "sites": [["Mn", "4c", 0, 0.1419, 0.25], ["O", "8d", 0.2336, 0.114, 0.5791]], "relaxed_in": "r²SCAN+U (U = 1.7 eV on Mn)", "starting_structure": "a calculated one from the Open Quantum Materials Database"}, "ground_state": {"method": "r²SCAN+U", "program": "our DFT code", "energy_above_hull_meV_per_atom": 18, "magnetic_order": "antiferromagnetic"}, "notes_on_the_results": {"notes": ["The remaining notes are on the crystal's structure and ground state.", "The crystal lies 18 meV per atom above another structure of this formula, a measured one (COD 1514234) in space group P4_2/mnm."]}, "run_times": {"this_property": ["Our DFT code, r²SCAN+U single point with Bader charges (12 atoms, 360 k-points, spin-polarised): 26 s on 16 vCPUs (Intel Xeon)."]}}